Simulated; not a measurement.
{"formula": "PtCu5Au4", "space_group": "P4/mmm", "property": "optical response and colour of a metal", "method": {"name": "r²SCAN", "program": "dft", "known_error": "In our tests on 21 metals, its reflectance near 633 nm missed the measured one by 4 percentage points in the median, but by 19 to 28 in copper, TiN and AuAl₂, and in an earlier test by 38 in VN."}, "notes": ["The spectrum is that of independent particles, without local fields or spin–orbit coupling. The free electrons' damping isn't calculated, but taken as 0.1 eV. The transitions between bands are smeared by 0.1 eV, and their lifetimes, which would smooth peaks and dips, are left out.", "A reflectance is a flat surface's at normal incidence, and the colour is that of its mirror reflection in daylight. They and ε are means over polarisations. The film is free-standing and has that mean ε, and the sunlight is AM1.5G. The sphere is far smaller than the wavelength, and a value for a range is a mean over photon energy.", "r²SCAN puts the filled d bands of Cu and Au too high, so any transitions from them begin too low, in a true metal by some tenths of an eV.", "The lowest plasmon is taken as the first energy at which ε₁ rises through zero with an ε₂ under 2, or under 5 if that zero is sharp."], "values": {"unscreened_plasma_energy_of_free_electrons_eV": 7.3, "least_unscreened_plasma_energy_over_polarisations_eV": 7.18, "polarisation_of_plasmon_and_onset": "none, as they are those of the mean ε", "lowest_plasmon_eV": null, "interband_onset_eV": null, "reflectance_percent": {"450 nm": 54, "550 nm": 63, "633 nm": 65, "650 nm": 67}, "permittivity_at_633_nm": {"ε1": -9.4, "ε2": 12}, "interband_ε2": {"0.5 eV": 84, "0.75 eV": 40, "1 eV": 19, "1.25 eV": 11, "1.5 eV": 10, "2 eV": 12, "3 eV": 8.0, "5 eV": 4.9}, "plasmonic_quality_−ε1/ε2_at_633_nm": 0.78, "colour_CIELAB": {"L*": 83, "a*": -1, "b*": 7, "C*": 7}, "sunlight_absorbed_by_an_opaque_piece_percent": 26, "daylight_through_a_10_nm_film_percent": 33, "width_of_hyperbolic_range_eV": 0.0, "absorption_of_a_small_sphere_in_water_um2_per_um3": {"400 to 700 nm": 25, "700 to 1350 nm": 3.2}, "mean_interband_ε2_from_800_to_2500_nm": 28}, "structure": {"cell": {"a": 2.835, "c": 17.772}, "sites": [["Pt", "1a", 0, 0, 0], ["Cu", "1d", 0.5, 0.5, 0.5], ["Cu", "2h", 0.5, 0.5, 0.0944], ["Cu", "2h", 0.5, 0.5, 0.297], ["Au", "2g", 0, 0, 0.1958], ["Au", "2g", 0, 0, 0.3986]], "relaxed_in": "r²SCAN", "starting_structure": "a calculated one from the Alexandria database"}, "ground_state": {"method": "r²SCAN", "program": "dft", "energy_above_hull_meV_per_atom": 6, "magnetic_order": "none"}, "notes_on_the_results": {"notes": ["The free electrons' plasma energy is 7.30 eV (7.4 across c and 7.2 along c). The mean ε₁ first rises through zero at 6.58 eV, but with an ε₂ of 4.2 that is too damped to count as a plasmon. With such a loss a zero counts only if its width is under a fifth of its energy, and this one's width is more than that energy. The mean ε has no plasmon up to 24 eV.", "The mean ε₂ of the transitions between bands is already over 1 at 0.3 eV, the lowest energy that is looked at, so no onset is given.", "At 633 nm, depending on the polarisation, it reflects 64% across c and 67% along c, a contrast of 3 points.", "The absorption of a small sphere of it in water has no strong, clear peak between 0.5 and 5 eV, but rises to 84 μm² per μm³ by 5 eV. The sphere's plasmon needs ε₁ near −3.5 and a small ε₂.", "From 5.37 eV to 7.62 eV, ε₁ is negative for one polarisation and positive for another. But to count as hyperbolic it has to be larger in size than ε₂ in both, and no such range is 0.05 eV wide. Within that stretch it comes nearest at 5.73 eV, where ε is −0.46 + 4.7i across c and 0.41 + 4.2i along c."]}, "run_times": {"this_property": ["r²SCAN single point with independent-particle optics (10 atoms, 484 k-points, 242-point k-mesh for the optics, 148 bands, k·p interpolation between the k-points): 2.1 min on 4 vCPUs (AMD EPYC)."]}}